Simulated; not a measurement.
{"formula": "SrP3", "space_group": "C2/m", "property": "point defect", "of": {"defect": "C on P's site", "site": ["P", "4i", 0.3275, 0, 0.3396]}, "method": {"name": "HSE06 supercell at one k-point, with the atoms held where r²SCAN left them after a search in PBEsol, and corrected for its size", "program": "VASP 6.6.1, with our DFT code for the band gap and the permittivities, and pydefect 0.10.1 for the correction"}, "notes": ["Only the nearest neighbours are listed, so longer bonds may be left out."], "caution": "Some of these results are doubtful; see the notes after them.", "structure": {"cell": {"a": 11.533, "b": 7.442, "c": 8.612, "beta": 103.82}, "sites": [["Sr", "4i", 0.0423, 0, 0.2401], ["Sr", "4i", 0.2933, 0, 0.7234], ["P", "4i", 0.3275, 0, 0.3396], ["P", "4i", 0.4154, 0, 0.1338], ["P", "8j", 0.0976, 0.263, 0.5235], ["P", "8j", 0.1513, 0.2476, 0.987]], "relaxed_in": "r²SCAN", "starting_structure": "a calculated one from the Materials Project"}, "values": {"host_band_gap_eV": 0.97, "stable_charges": null, "transition_levels": [{"charges": "+1/-1", "above_valence_band_eV": null, "below_conduction_band_eV": null}]}, "ground_state": {"method": "r²SCAN", "program": "our DFT code", "energy_above_hull_meV_per_atom": 0, "magnetic_order": "none"}, "notes_on_the_results": {"notes": ["Charges from +1 to −1 were calculated, in a supercell of 48 atoms whose images lie 9.9 Å apart. There, at one mean-value k-point, away from Γ, VASP relaxed twelve defect structures with PBEsol, and then, with r²SCAN, the best at each charge that the defect held. A relaxation stops, often at its first step in the second functional, once it is predicted to gain under 4 meV more in the first or 8 meV in the second, and that gain is counted. One that runs out of steps may have up to 50 meV left. The size correction (after Kumagai and Oba) uses a static permittivity of 12.3 to 17.6 by axis. Of three sites it is on the one that is lowest at a charge of −1, by 0.12 and 0.51 eV in PBEsol. Its other charges were started only there, and on another site its levels may differ. Of the four sites that P has, only three were calculated.", "VASP then ran HSE06 on three of the defect's structures and on the perfect cell, with the atoms held. Those are the states that were stable in r²SCAN or might become so, and the hybrid hasn't tested any other charge. The valence-band top is the perfect cell's highest level, moved by r²SCAN's step from its k-point to the true top, and the gap of 1.0 eV is HSE06's by our DFT code.", "As the Fermi level rises through the gap, the defect's charge seems to go from +1 to −1. (+1/−1) isn't settled: at a charge of 0, the search for a trapped hole found only one that is spread over many atoms, whose depth this method can't give. Whatever that state's energy, the charges +1 and −1 cross 0.04 eV above the valence-band top and 0.93 eV below the conduction-band bottom, so the acceptor level is at least that deep. The charge of +1 may not be stable at all, since the state at a charge of 0 may lie lower.", "Counting from the valence-band top, the study from r²SCAN's energies, in the same gap, has (0/−1) not settled.", "At a charge of −1, it has 3 P at 1.84 Å, where P had 3 P at 2.18 to 2.24 Å. At a charge of +1, it has 3 P at 1.78 to 1.85 Å, where P had 3 P at 2.18 to 2.24 Å (of which 1 P is now 3.07 Å away), and lies 1.0 Å off the site, and one P atom has moved 1.3 Å towards the defect's site.", "In HSE06 some of the charge is in a band at a charge of 0, so that state is left out.", "These further numbers aren't settled. A state at a charge of 0 isn't counted, since some of the charge is in a band. If it is counted, then by HSE06's own states, at +1, 0 and −1, (0/−1) lies 0.28 eV above the valence-band top. The energy of so spread a hole depends on the cell. At its one k-point, the perfect crystal's highest filled level lies 0.15 eV below the valence-band top, and the hole gains up to 0.12 eV by exchange with itself.", "The remaining notes are on the crystal's structure and ground state.", "At its size, the gap in r²SCAN is typically 20 to 40% too narrow, by our tests, and can be under half the real one."], "on_the_method": {"known_error": "Only two deep acceptors' levels were checked, which were 0.06 and 0.13 eV deeper than measured."}}, "run_times": {"this_property": ["Our DFT code, r²SCAN single point (16 atoms, 30 k-points): 11 s on 4 vCPUs (AMD EPYC).", "Our DFT code, HSE06 single point with band energies (16 atoms, 48 k-points, bands at 3 k-points): 2.3 min on 16 vCPUs (Intel Xeon).", "Our DFT code, r²SCAN single point with band energies (16 atoms, 75 k-points, bands at 4 k-points): 8 s on 4 vCPUs (AMD EPYC).", "Our DFT code, r²SCAN DFPT Γ-point phonons, permittivity and Born charges with their ground state (16 atoms, 128 k-points, further k-points of its own for the field's response): 3.6 min on 16 vCPUs (AMD EPYC).", "pydefect, finite-size charge corrections, 13 runs: 2 to 4 s each on 4 vCPUs (AMD EPYC), summing to 31 s.", "Its runs, timed or not, include those on the perfect crystal, and the semilocal search for the defect's structures."]}}